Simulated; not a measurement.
{"material": "amorphous SiO₂/largely crystalline HfO₂ with an oxide layer of 75% Ga and 25% Be", "family": "dipole layers between amorphous silica and largely crystalline hafnia", "design": {"dopant": "Be", "codopant": "Ga", "share": 75}, "added_cations_1e14_per_cm2": {"Be": 1.81, "Ga": 5.44}, "method": "Learned potentials made this structure. NEP89 quenched the two films, and PET-MAD relaxed them, and then, with every mass set to 25 u, melted the middle of the stack at 5000 K, held it at 3200 K for 4.5 ps, cooled it to 1400 K in 9 ps and then to 100 K, and relaxed it. r²SCAN at 500 eV (PAW, Γ point, dipole correction) then relaxed it for up to 12 steps, towards 0.12 eV/Å. Atoms tagged 0 stayed where the potentials put them, and those tagged 2 moved as one body. The undoped stacks' and crystalline oxides' values were calculated beforehand in the DFT code, with the same PAW files. A threshold shift is the vacuum step of a blank, which is the same stack with a layer of HfO₂, less this stack's.", "check_against_measurements": "This method missed its check: for six elements, differences between mean shifts were 0.32 V off, where 0.25 was allowed and predicting no change gives 0.44. That supports a large change's direction, and not its size. The other quantities are unchecked. No measured shift was compared for Be. No measured shift was compared for Ga.", "limits": "There is no silicon channel, gate metal or fixed charge, and the layer was put at the interface by hand. The potentials have no explicit long-range electrostatics. PET-MAD's energies favour large dipoles more than r²SCAN's do, so it probably exaggerates differences between layers. The slab's free faces can set its gap. The melt's height is fixed by an assumed volume for each oxide, which the added thickness mostly repeats.", "note": "This is one small glass. Its step scatters from glass to glass by 0.6 to 1.2 V, depending on the layer, so only the mean of many is a prediction. A state's shares are as the DFT code divides it among the atoms, and another division would give other shares.", "zero_of_the_shifts": "The blank only adds HfO₂ to HfO₂, which should shift nothing, yet its vacuum step lies 0.26 ± 0.05 V from that of the stack with no layer, for an unknown cause. So the zero of these shifts is unsure by about that much, and those from the blank were mostly more negative than the measured ones.", "threshold_shift_of_all_cells_V": {"mean": 0.163, "standard_error": 0.08, "cells": 128, "mean_from_the_stack_with_no_layer": 0.428}, "r2SCAN": {"vacuum_step_hafnia_less_silica_eV": -2.657, "slab_gap_eV": 3.398, "highest_filled_state_shares": {"O": 0.93, "Si": 0.02, "Hf": 0.04, "Ga": 0.0, "Be": 0.02}, "lowest_empty_state_shares": {"O": 0.42, "Si": 0.0, "Hf": 0.5, "Ga": 0.07, "Be": 0.0}, "threshold_shift_V": 1.261, "largest_force_left_eV_per_angstrom": 0.083, "dopants": {"Be": {"effective_coordination_number": 3.31, "oxygen_bond_angstrom": 1.606, "share_of_its_oxygens_on_Si": 0.29, "share_of_its_oxygens_on_Hf": 0.71}, "Ga": {"effective_coordination_number": 4.1, "oxygen_bond_angstrom": 1.883, "share_of_its_oxygens_on_Si": 0.24, "share_of_its_oxygens_on_Hf": 0.76}}, "Si_O_Si_bridges": 42, "oxygens_on_one_Si": 12, "O_O_bonds": 0}, "structure_from_the_learned_potentials": {"cell_angstrom": [10.5, 10.5, 28.0], "elements": "O O Si O Si O O O O O Si Si O O O O O O O Si O O Si O O O O O Si O O O O Si O Si O Si O O Si O O O Si O O O Si O Si Si Si Si Si O O O O O O O O O Si Si Si Si O Si O Si O O O Hf O O O O O O O Hf Hf O O O O O Hf Hf O O O O O O Hf Hf O O Hf O Hf O O Hf Hf O Hf Hf O O Hf O Hf O O Hf O O O O O O Hf O Hf O O Hf O O O Hf O Hf Hf O O Hf Hf O Ga Ga O O O O Be Ga Ga Ga O Be O O O O Ga O O", "tags": "1110110010000111110001001100101010111010100110110100000000110000011111112122121211122221112122111121111112211221122212222121222211221112112221121111111111111111111", "positions_angstrom": [[2.854, 3.653, 11.58], [10.217, 4.593, 9.3], [1.275, 0.687, 9.119], [2.556, 7.418, 8.529], [2.273, 2.149, 11.763], [10.241, 0.038, 14.116], [2.048, 0.667, 7.702], [3.734, 3.728, 5.768], [1.31, 9.636, 9.637], [0.396, 8.59, 7.484], [4.088, 7.032, 8.179], [5.14, 9.681, 6.65], [4.251, 5.845, 7.091], [1.972, 1.571, 10.27], [8.057, 0.769, 15.435], [4.492, 5.615, 14.571], [0.257, 7.234, 9.724], [0.77, 5.378, 11.546], [7.866, 5.01, 7.379], [4.957, 4.532, 6.453], [5.914, 10.472, 7.851], [8.185, 10.495, 9.175], [1.022, 4.642, 8.342], [4.654, 8.32, 7.389], [7.585, 3.992, 12.203], [6.492, 8.745, 9.982], [7.579, 8.41, 7.68], [7.849, 2.363, 8.119], [8.788, 1.964, 16.194], [9.134, 9.117, 5.608], [2.368, 1.391, 17.881], [1.551, 3.405, 7.43], [7.046, 4.386, 9.714], [1.189, 8.236, 8.832], [8.634, 2.174, 10.599], [10.241, 5.849, 10.384], [4.989, 8.382, 12.032], [7.139, 3.821, 8.199], [3.203, 6.227, 11.728], [9.204, 5.132, 5.236], [2.31, 5.075, 11.058], [6.347, 9.361, 5.574], [3.873, 10.435, 5.976], [2.235, 4.987, 9.405], [7.659, 2.393, 11.859], [7.524, 7.031, 5.493], [6.39, 6.323, 11.491], [10.32, 1.33, 8.793], [2.306, 0.413, 6.118], [6.168, 1.823, 11.637], [7.704, 5.474, 5.831], [7.001, 9.549, 8.674], [0.225, 5.644, 5.624], [2.143, 3.384, 5.888], [7.676, 8.526, 6.055], [5.615, 3.677, 7.67], [6.231, 4.824, 5.424], [2.024, 1.841, 5.385], [4.825, 6.852, 9.588], [3.432, 8.218, 14.253], [0.423, 7.21, 5.168], [0.58, 5.734, 7.218], [1.295, 9.807, 5.453], [1.266, 4.502, 5.059], [0.193, 8.676, 5.893], [5.653, 7.605, 10.792], [7.421, 5.162, 11.081], [8.759, 1.489, 9.158], [8.782, 6.02, 10.963], [8.713, 4.776, 15.888], [7.975, 9.355, 13.706], [8.661, 0.279, 13.967], [9.123, 6.862, 21.106], [4.276, 3.186, 18.986], [7.373, 9.614, 22.879], [5.626, 8.325, 22.5], [2.738, 2.666, 15.397], [2.128, 4.342, 20.916], [3.099, 6.732, 16.585], [3.877, 1.932, 22.938], [7.697, 6.052, 15.775], [2.413, 10.476, 15.386], [2.114, 4.626, 17.57], [9.129, 3.083, 22.504], [0.375, 0.498, 21.405], [5.631, 4.333, 20.919], [0.379, 1.932, 22.933], [4.148, 0.309, 19.363], [4.394, 9.603, 16.996], [9.044, 9.132, 16.796], [9.124, 8.326, 22.498], [5.35, 8.71, 18.611], [3.87, 9.616, 22.874], [7.374, 7.174, 22.926], [7.801, 3.326, 15.897], [5.136, 0.091, 14.223], [5.229, 2.599, 14.606], [5.673, 6.918, 17.744], [7.375, 5.743, 21.4], [4.125, 1.073, 15.695], [7.115, 0.291, 19.233], [3.834, 5.706, 19.325], [2.255, 10.056, 18.713], [0.3, 2.995, 19.332], [8.934, 10.049, 18.531], [3.872, 7.176, 22.926], [3.875, 4.371, 22.872], [2.193, 3.103, 18.851], [5.618, 1.694, 18.821], [0.371, 9.617, 22.87], [3.873, 5.745, 21.4], [8.446, 8.08, 15.195], [6.931, 3.202, 18.934], [7.379, 1.93, 22.941], [3.876, 0.498, 21.412], [0.377, 4.372, 22.867], [2.274, 6.708, 18.384], [5.629, 9.584, 20.921], [2.126, 6.864, 21.102], [5.629, 3.08, 22.506], [2.128, 1.612, 21.118], [0.321, 10.483, 19.248], [5.625, 6.858, 21.109], [7.579, 5.578, 19.308], [2.122, 9.588, 20.916], [9.127, 4.337, 20.916], [2.128, 3.084, 22.502], [5.628, 1.609, 21.124], [1.126, 1.382, 14.551], [5.633, 1.777, 16.877], [9.126, 1.612, 21.12], [7.377, 0.495, 21.413], [0.26, 6.448, 19.176], [8.842, 1.677, 17.804], [1.663, 8.606, 17.465], [2.124, 8.328, 22.495], [9.284, 4.764, 17.43], [5.6, 4.906, 18.687], [0.374, 5.747, 21.394], [7.38, 4.37, 22.874], [9.119, 9.587, 20.919], [8.967, 3.537, 18.927], [3.04, 4.68, 15.696], [0.376, 7.176, 22.922], [2.902, 8.649, 15.982], [8.94, 6.853, 19.009], [9.845, 4.742, 14.807], [7.859, 8.307, 18.914], [5.367, 4.473, 16.675], [8.322, 1.554, 13.058], [6.015, 3.094, 15.881], [5.745, 6.317, 15.85], [3.238, 6.559, 13.487], [5.096, 1.603, 13.033], [1.83, 5.592, 14.386], [0.243, 5.919, 14.449], [3.538, 8.239, 19.142], [10.069, 7.279, 14.608], [3.36, 1.302, 12.605], [10.289, 2.24, 15.734], [5.203, 8.813, 13.771], [6.237, 7.914, 15.018], [0.996, 2.167, 12.748]]}, "structure_after_r2SCAN": {"cell_angstrom": [10.5, 10.5, 28.0], "elements": "O O Si O Si O O O O O Si Si O O O O O O O Si O O Si O O O O O Si O O O O Si O Si O Si O O Si O O O Si O O O Si O Si Si Si Si Si O O O O O O O O O Si Si Si Si O Si O Si O O O Hf O O O O O O O Hf Hf O O O O O Hf Hf O O O O O O Hf Hf O O Hf O Hf O O Hf Hf O Hf Hf O O Hf O Hf O O Hf O O O O O O Hf O Hf O O Hf O O O Hf O Hf Hf O O Hf Hf O Ga Ga O O O O Be Ga Ga Ga O Be O O O O Ga O O", "tags": "1110110010000111110001001100101010111010100110110100000000110000011111112122121211122221112122111121111112211221122212222121222211221112112221121111111111111111111", "positions_angstrom": [[2.73, 3.588, 11.654], [10.199, 4.592, 9.278], [1.249, 0.67, 9.097], [2.556, 7.418, 8.529], [2.182, 2.067, 11.786], [10.038, -0.121, 14.107], [2.048, 0.667, 7.702], [3.734, 3.728, 5.768], [1.302, 9.632, 9.641], [0.396, 8.59, 7.484], [4.088, 7.032, 8.179], [5.14, 9.681, 6.65], [4.251, 5.845, 7.091], [1.885, 1.564, 10.275], [7.773, 0.574, 15.299], [4.243, 5.505, 14.508], [0.262, 7.226, 9.726], [0.711, 5.329, 11.529], [7.866, 5.01, 7.379], [4.957, 4.532, 6.453], [5.914, 10.472, 7.851], [8.152, 10.508, 9.229], [1.022, 4.642, 8.342], [4.654, 8.32, 7.389], [7.581, 3.965, 12.199], [6.493, 8.711, 9.967], [7.579, 8.41, 7.68], [7.849, 2.363, 8.119], [8.453, 1.755, 16.118], [9.134, 9.117, 5.608], [1.7, 1.226, 17.822], [1.551, 3.405, 7.43], [7.043, 4.37, 9.72], [1.189, 8.236, 8.832], [8.714, 2.201, 10.583], [10.213, 5.845, 10.359], [4.857, 8.341, 11.902], [7.139, 3.821, 8.199], [3.152, 6.16, 11.688], [9.204, 5.132, 5.236], [2.248, 5.002, 11.054], [6.347, 9.361, 5.574], [3.873, 10.435, 5.976], [2.228, 4.941, 9.414], [7.666, 2.381, 11.787], [7.524, 7.031, 5.493], [6.374, 6.309, 11.5], [10.298, 1.287, 8.724], [2.306, 0.413, 6.118], [6.187, 1.829, 11.442], [7.704, 5.474, 5.831], [7.001, 9.549, 8.674], [0.225, 5.644, 5.624], [2.143, 3.384, 5.888], [7.676, 8.526, 6.055], [5.615, 3.677, 7.67], [6.231, 4.824, 5.424], [2.024, 1.841, 5.385], [4.848, 6.78, 9.554], [3.264, 8.126, 14.167], [0.423, 7.21, 5.168], [0.58, 5.734, 7.218], [1.295, 9.807, 5.453], [1.266, 4.502, 5.059], [0.193, 8.676, 5.893], [5.638, 7.563, 10.744], [7.408, 5.149, 11.082], [8.761, 1.485, 9.144], [8.758, 6.019, 10.954], [8.432, 4.603, 15.81], [7.8, 9.209, 13.514], [8.471, 0.126, 13.853], [8.59, 6.638, 20.96], [3.765, 2.961, 18.77], [6.841, 9.391, 22.733], [5.093, 8.102, 22.353], [2.544, 2.537, 15.308], [1.595, 4.118, 20.77], [2.73, 6.596, 16.453], [3.345, 1.708, 22.792], [7.418, 5.868, 15.616], [2.237, 10.369, 15.256], [1.659, 4.486, 17.383], [8.597, 2.859, 22.358], [-0.158, 0.274, 21.259], [5.099, 4.11, 20.773], [-0.154, 1.708, 22.786], [3.595, 0.141, 19.22], [4.21, 9.404, 16.842], [8.686, 8.867, 16.69], [8.591, 8.103, 22.352], [4.961, 8.496, 18.496], [3.338, 9.392, 22.727], [6.842, 6.95, 22.78], [7.517, 3.153, 15.828], [5.116, -0.023, 13.986], [5.095, 2.51, 14.388], [5.255, 6.686, 17.609], [6.842, 5.519, 21.253], [3.976, 0.945, 15.323], [6.539, -0.019, 19.04], [3.335, 5.494, 19.177], [1.716, 9.89, 18.589], [-0.222, 2.838, 19.228], [8.423, 9.793, 18.389], [3.34, 6.952, 22.779], [3.342, 4.147, 22.725], [1.663, 2.972, 18.687], [5.089, 1.45, 18.622], [-0.162, 9.393, 22.724], [3.341, 5.521, 21.253], [8.197, 7.9, 14.999], [6.419, 2.921, 18.882], [6.847, 1.706, 22.794], [3.343, 0.274, 21.265], [-0.156, 4.149, 22.721], [1.833, 6.556, 18.2], [5.096, 9.361, 20.775], [1.593, 6.64, 20.955], [5.097, 2.856, 22.36], [1.595, 1.388, 20.971], [-0.223, 10.227, 19.132], [5.092, 6.634, 20.963], [7.067, 5.331, 19.17], [1.59, 9.364, 20.769], [8.595, 4.113, 20.77], [1.596, 2.86, 22.356], [5.096, 1.385, 20.978], [0.87, 1.255, 14.596], [5.279, 1.627, 16.69], [8.593, 1.389, 20.974], [6.844, 0.271, 21.266], [-0.211, 6.319, 19.035], [8.353, 1.436, 17.72], [1.296, 8.502, 17.24], [1.592, 8.104, 22.349], [8.843, 4.668, 17.41], [5.104, 4.674, 18.555], [-0.158, 5.523, 21.248], [6.847, 4.147, 22.728], [8.587, 9.364, 20.773], [8.438, 3.311, 18.81], [2.769, 4.55, 15.595], [-0.157, 6.953, 22.775], [2.671, 8.536, 15.881], [8.453, 6.562, 18.752], [9.645, 4.535, 14.821], [7.369, 8.037, 18.754], [5.028, 4.265, 16.55], [8.218, 1.457, 12.991], [5.728, 2.964, 15.75], [5.494, 6.188, 15.744], [3.009, 6.467, 13.433], [5.096, 1.519, 12.797], [1.595, 5.44, 14.25], [0.007, 5.71, 14.332], [3.096, 8.06, 18.973], [9.803, 7.055, 14.44], [3.328, 1.218, 12.549], [9.98, 2.05, 15.786], [5.042, 8.686, 13.638], [6.036, 7.767, 14.889], [0.911, 2.001, 12.785]]}, "run_times": ["melt and quench of 2 cells with the learned potential PET-MAD, 64 runs (163 atoms): 2,956 to 6,486 s each on 4 vCPUs (AMD EPYC).", "r²SCAN relaxation, 128 runs (163 atoms): 114 to 1,093 s each on 16 vCPUs (AMD EPYC, Intel Xeon).", "HSE06 single point, 4 runs (163 atoms): 380 to 1,127 s each on 16 vCPUs (AMD EPYC, Intel Xeon)."]}